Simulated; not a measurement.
{"formula": "TiV3N4", "space_group": "Pm-3m", "property": "phonon spectrum", "method": {"name": "harmonic phonons by finite displacements in r²SCAN", "program": "Our DFT code for the forces and phonopy 4.13 for the dynamical matrices, with our own scripts for the force constants, their interpolation and the sums", "known_error": "In our tests of r²SCAN, 11 of 136 crystals with a measured structure had an imaginary mode, and in 7 crystals whose lowest mode was at 20i to 73i cm⁻¹, VASP's lay within 9 cm⁻¹ of it. Those tests had phonopy's usual interpolation, and not this one, which hasn't been tested against measurement. It's least sure for the softest sound waves, which it can make too stiff or too soft, above all in layers, chains or molecules."}, "notes": ["The force constants are from frozen waves at 6 distinct wavevectors, on a superlattice that is at least 11 Å across.", "Its magnetic state has less symmetry than its space group, as has any distortion that comes with it, which can split modes, and where it makes two kinds of one named point, the softer is listed.", "The electrons are smeared by 0.15 eV, which weakens any anomaly that comes from the Fermi surface.", "The zone's boundary is listed only where a wave doubles the cell.", "The k-points can move a metal's low modes far: in our tests a denser mesh raised one by half in one metal, and made a large imaginary one real in another.", "The spectrum is that of this magnetic state, and weak moments that the real metal lacks could hide an instability.", "A negative frequency is an imaginary one.", "The remaining notes are on the crystal's structure and ground state.", "r²SCAN can give a metal moments that are too large, or that the real one lacks, and can choose the wrong order."], "caution": "Some of these results are doubtful; see the notes after them.", "values": {"has_imaginary_modes": true, "most_imaginary_frequency_cm-1": -163, "most_imaginary_at": "M", "highest_frequency_cm-1": 663, "optical_frequencies_at_gamma_cm-1": [162, 168, 168, 185, 193, 193, 237, 237, 240, 422, 483, 483, 485, 503, 503, 534, 534, 550, 569, 570, 570], "frequencies_at_zone_boundary_cm-1": {"M": [-163, -89, 118, 188, 205, 208, 217, 234, 247, 287, 297, 302, 463, 470, 516, 524, 544, 558, 560, 562, 583, 597, 603, 631], "X": [-126, 44, 99, 154, 187, 199, 223, 223, 227, 231, 244, 287, 450, 465, 484, 489, 534, 540, 544, 545, 578, 601, 601, 603], "R": [167, 169, 169, 182, 182, 189, 196, 196, 272, 294, 294, 318, 514, 514, 516, 532, 552, 552, 556, 556, 599, 600, 600, 663]}, "dispersion_cm-1": {"(ζ, 0, 0)": {"ζ = 0": [0, 0, 0, 162, 168, 168, 185, 193, 193, 237, 237, 240, 422, 483, 483, 485, 503, 503, 534, 534, 550, 569, 570, 570], "ζ = 1/8*": [41, 50, 87, 156, 166, 173, 182, 195, 196, 234, 236, 242, 434, 488, 489, 498, 506, 514, 538, 539, 554, 566, 567, 576], "ζ = 1/4*": [-7, 74, 127, 140, 171, 181, 193, 207, 209, 229, 234, 256, 449, 486, 493, 505, 528, 539, 542, 555, 559, 560, 573, 591], "ζ = 3/8*": [-102, 62, 107, 152, 181, 192, 215, 219, 227, 230, 236, 277, 452, 473, 489, 495, 534, 540, 548, 550, 567, 586, 593, 602], "ζ = 1/2": [-126, 44, 99, 154, 187, 199, 223, 223, 227, 231, 244, 287, 450, 465, 484, 489, 534, 540, 544, 545, 578, 601, 601, 603]}, "(ζ, ζ, 0)": {"ζ = 0": [0, 0, 0, 162, 168, 168, 185, 193, 193, 237, 237, 240, 422, 483, 483, 485, 503, 503, 534, 534, 550, 569, 570, 570], "ζ = 1/8*": [55, 74, 135, 161, 164, 182, 186, 195, 205, 234, 242, 242, 446, 495, 501, 502, 514, 519, 540, 547, 555, 564, 572, 575], "ζ = 1/4*": [-58, 98, 151, 170, 184, 201, 203, 219, 228, 240, 264, 264, 473, 495, 529, 532, 535, 546, 546, 562, 562, 577, 578, 591], "ζ = 3/8*": [-137, -27, 135, 193, 196, 204, 205, 229, 245, 274, 290, 291, 472, 478, 526, 529, 543, 553, 556, 561, 582, 591, 596, 618], "ζ = 1/2": [-163, -89, 118, 188, 205, 208, 217, 234, 247, 287, 297, 302, 463, 470, 516, 524, 544, 558, 560, 562, 583, 597, 603, 631]}, "(ζ, ζ, ζ)": {"ζ = 0": [0, 0, 0, 162, 168, 168, 185, 193, 193, 237, 237, 240, 422, 483, 483, 485, 503, 503, 534, 534, 550, 569, 570, 570], "ζ = 1/8*": [99, 99, 163, 175, 175, 181, 206, 206, 206, 239, 244, 244, 458, 506, 506, 516, 519, 519, 547, 547, 553, 569, 569, 574], "ζ = 1/4": [154, 154, 183, 183, 183, 214, 214, 224, 257, 274, 274, 278, 508, 531, 531, 543, 543, 551, 556, 556, 567, 583, 583, 597], "ζ = 3/8*": [169, 169, 182, 182, 187, 189, 203, 203, 280, 293, 293, 312, 523, 523, 523, 539, 553, 553, 555, 555, 588, 598, 598, 643], "ζ = 1/2": [167, 169, 169, 182, 182, 189, 196, 196, 272, 294, 294, 318, 514, 514, 516, 532, 552, 552, 556, 556, 599, 600, 600, 663]}}, "density_of_states": {"bin_width_cm-1": 40, "percent_of_modes": [0, 2, 2, 5, 13, 12, 8, 5, 0, 0, 0, 3, 8, 22, 13, 4, 0], "percent_imaginary": 3.6}, "mean_frequency_cm-1": null, "zero_point_energy_meV_per_atom": null, "vibrational_entropy_J_per_K_mol_atoms": null, "isochoric_heat_capacity_J_per_K_mol_atoms": null}, "structure": {"cell": {"a": 4.18}, "sites": [["Ti", "1a", 0, 0, 0], ["V", "3c", 0, 0.5, 0.5], ["N", "1b", 0.5, 0.5, 0.5], ["N", "3d", 0.5, 0, 0]], "relaxed_in": "r²SCAN", "starting_structure": "an ordered model of a disordered alloy, made by putting other elements into a structure from the Materials Project or the Crystallography Open Database and relaxing it with the learned potential PET-OMat"}, "ground_state": {"method": "r²SCAN", "program": "our DFT code", "energy_above_hull_meV_per_atom": 70, "magnetic_order": "antiferromagnetic"}, "notes_on_the_results": {"notes": ["For the interpolation, each force constant is shared among its pair's periodic images, with weights that fall as the seventh power of their distance, and the shares are then adjusted to meet Born and Huang's conditions of rotational invariance and zero stress. That leaves the modes at the superlattice's own wavevectors as they were calculated.", "The imaginary modes weren't calculated again with more k-points, although too few can make one where the bands are steep.", "There are imaginary modes at 3 of the 6 wavevectors that were calculated. The lowest calculated mode is 163i cm⁻¹ at M. It has 94% of its kinetic energy on V. V moves furthest. So in r²SCAN the crystal would distort at 0 K, but that functional can invent such a mode in a magnetic metal. In our test it gave a stable ferromagnet (hcp Co) a mode of about 250i cm⁻¹ in two codes, where PBEsol has a real one at 266 cm⁻¹.", "The sums over the modes don't count as values, since they need every mode to be real. With every imaginary mode, which is 3.6% of all, taken as a real one of the same size, the sums over the zone give a mean frequency of 373 cm⁻¹, a zero-point energy of 69.3 meV per atom, and at 298 K an entropy of 18.0 and a heat capacity of 18.7 J/(K·mol of atoms). The lowest gap in the spectrum runs from 318 to 422 cm⁻¹.", "The forces are those of its calculated antiferromagnetic order at 0 K.", "The dispersion's lines are in the reciprocal axes of the conventional cell, and run from Γ up to the wave that doubles the primitive cell. A point with * is interpolated, which is least sure for the lowest branches, and can make a real mode imaginary, or an imaginary one real. The moments make some equivalent directions unlike. Each line is only one of those, and its indices don't say which.", "The remaining notes are on the crystal's structure and ground state.", "In its magnetic order, a distortion strains the crystal by up to 0.5%, which is averaged out in the structure that is given."]}, "run_times": {"this_property": ["Our DFT code, r²SCAN single point, 41 runs (spin-polarised): from 13 s (16 atoms, 784 k-points) to 6.0 min (32 atoms, 392 k-points) on 16 vCPUs (AMD EPYC), summing to 1.8 h.", "phonopy, phonon spectrum and thermal properties from given force constants (8 atoms): 2 s on 4 vCPUs (AMD EPYC).", "phonopy, phonon spectrum and thermal properties from given force constants (8 atoms): 2 s on 1 vCPU (Intel Xeon).", "phonopy, phonon density of states from given force constants (8 atoms): 1 s on 1 vCPU (Intel Xeon).", "phonopy, phonon dispersion from given force constants (8 atoms): 1 s on 1 vCPU (Intel Xeon).", "Together these used 29 vCPU-hours."]}}